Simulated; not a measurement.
{"material": "amorphous W₆₈Si₃₂", "nominal_atomic_percent": {"Si": 32.0, "W": 68.0}, "how_its_cells_were_made": "The learned potential PET-MAD-S 1.6 cooled 6 melts of about 100 atoms (starting temperature 2900 to 3300 K) at 31 to 36 K/ps, with its pressure corrected to DFT's, to 45% of their starting temperature, and then to 300 K in a few ps. VASP, in r²SCAN at one k-point, without spin, then relaxed each glass's atoms and volume at 0 K. So fast a quench leaves more disorder than a real glass has, and the composition may really crystallise or unmix.", "cell": "Number 1 of 6. One cell's values scatter about the glass's.", "atoms_in_the_cell": {"Si": 32, "W": 68}, "structure": {"method": "A learned potential's quench, relaxed in r²SCAN by VASP.", "cubic_cell_side_angstrom": 11.481, "positions_angstrom": {"Si": [[10.32, 5.41, 8.74], [3.57, 7.34, 6.64], [0.59, 6.07, 4.25], [3.41, 9.3, 9.84], [9.76, 4.38, 4.08], [8.89, 1.68, 7.72], [7.16, 5.81, 1.46], [1.63, 9.37, 2.8], [4.14, 3.34, 6.42], [1.02, 11.13, 7.32], [10.67, 2.78, 0.34], [4.72, 8.88, 3.23], [10.91, 9.24, 6.03], [6.39, 1.99, 2.84], [1.28, 2.78, 2.07], [3.5, 5.34, 3.04], [1.14, 6.87, 8.68], [1.19, 1.19, 4.18], [3.52, 0.2, 3.67], [6.36, 2.1, 9.46], [11.07, 10.91, 2.84], [10.43, 7.1, 1.63], [7.18, 3.84, 11.27], [7.64, 5.22, 5.21], [4.12, 5.39, 10.58], [3.63, 2.07, 1.14], [1.58, 10.86, 11.07], [8.41, 8.73, 6.61], [7.87, 11.32, 9.15], [8.77, 6.81, 9.69], [6.72, 8.34, 2.0], [7.31, 11.37, 4.12]], "W": [[1.78, 0.29, 1.94], [6.16, 1.67, 0.47], [6.8, 3.04, 6.78], [0.2, 9.16, 0.8], [1.51, 6.86, 1.87], [9.51, 3.95, 6.57], [10.61, 0.22, 0.45], [5.31, 4.06, 1.43], [5.37, 5.67, 6.4], [5.81, 10.87, 2.2], [2.97, 5.26, 8.18], [2.78, 7.64, 4.08], [4.89, 7.31, 8.87], [1.47, 1.95, 11.02], [7.48, 10.63, 0.06], [8.32, 3.56, 2.13], [2.54, 4.53, 0.9], [1.05, 4.66, 10.16], [11.36, 0.57, 9.33], [3.17, 9.71, 7.23], [0.47, 4.88, 6.96], [10.78, 3.05, 9.06], [10.56, 2.03, 3.08], [5.75, 6.57, 3.75], [8.63, 1.77, 10.59], [8.66, 6.56, 3.22], [11.16, 4.7, 1.95], [1.18, 7.59, 6.33], [4.26, 11.36, 11.31], [3.84, 2.86, 10.13], [9.82, 10.64, 7.68], [9.75, 6.71, 5.59], [9.83, 9.81, 10.27], [4.55, 6.83, 1.33], [5.92, 8.35, 6.6], [2.75, 1.15, 6.07], [5.65, 3.94, 4.2], [1.8, 2.64, 8.03], [7.46, 8.77, 9.0], [9.51, 4.94, 11.3], [2.79, 0.31, 9.08], [3.3, 9.18, 1.09], [8.55, 0.78, 2.03], [1.51, 10.33, 5.01], [5.43, 10.45, 8.68], [10.27, 7.87, 8.04], [3.28, 2.83, 3.61], [11.1, 1.58, 6.3], [5.65, 8.79, 11.19], [7.38, 8.91, 4.4], [4.77, 10.33, 5.27], [4.78, 1.34, 7.74], [8.98, 9.57, 2.25], [7.64, 6.19, 7.56], [5.39, 1.37, 5.0], [8.43, 7.94, 0.32], [2.8, 5.15, 5.39], [10.96, 8.42, 3.75], [8.36, 2.21, 4.74], [0.69, 3.56, 4.72], [9.7, 11.18, 4.89], [2.38, 7.21, 10.82], [11.1, 7.08, 10.66], [0.87, 9.33, 9.18], [6.54, 6.16, 10.57], [5.51, 4.4, 8.68], [8.16, 4.01, 8.98], [7.22, 11.27, 6.67]]}}, "density": {"method": "The volume that VASP's r²SCAN gave after the learned potential's quench.", "known_error": "Against 31 measured amorphous metals it was 3% high on average, and its root-mean-square error in a change was 9%.", "g_per_cm3": 14.7}, "resistivity": {"method": "Calculated by the Kubo–Greenwood formula, in r²SCAN without spin, by our plane-wave PAW DFT code, at 500 eV on a shifted 3×3×3 mesh. The formula's delta function is broadened to a half-width of 0.1 eV at 1/e of its height. The conductivity is averaged over the axes. The structure is VASP's relaxed one, with no thermal motion, so the temperature enters only by the Fermi function. Spin–orbit coupling, localisation beyond the cell, and a real sample's impurities, voids and surfaces are left out.", "known_error": "It narrowly missed our bar on 93 measured amorphous metals with under 40% of Mn, Fe and Co. It was about 10% low on average, and the root-mean-square error of the logarithm was 26% (32% among films), against 53% for one constant. By a split made afterwards, the 71 that are based on transition metals give 21% against 28%, with 83% of clearly different pairs in the right order, where our bar is 85%. All ten that measure over 300 µΩ cm came out at 0.4 to 0.7 of that. Only one of the 93 held nitrogen, and none was a boride or phosphide of an early transition metal.", "at_300_k_microohm_cm": 179.0, "at_other_broadenings_microohm_cm": {"0.05 eV": 182.0, "0.2 eV": 173.0, "0.4 eV": 168.0}, "notes_on_the_results": {"cautions": ["Among the checked alloys that were calculated at 100 to 200 µΩ cm, one constant did as well as this method (22%), so a small difference from another such alloy may not be real."]}}, "density_of_states": {"method": "Our sums over the same levels, in r²SCAN without spin, by our plane-wave PAW DFT code, each broadened by exp(−x²/s²) with s = 0.15 eV, and counting both spins.", "known_error": "It wasn't checked against measurements. A measured Sommerfeld coefficient is larger than the bare one, by the electrons' coupling to vibrations and spins.", "at_the_fermi_level_per_ev_and_atom": 0.51}, "run_times": ["r²SCAN ground state and Kubo–Greenwood sums in our DFT code (100 atoms): 166 s on 16 vCPUs (AMD EPYC)."]}